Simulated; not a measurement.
{"formula": "Cr2MnIrN", "space_group": "Pmm2", "property": "orbital make-up of the electronic states", "method": {"name": "r²SCAN, with Löwdin's projections of the states", "program": "our DFT code", "known_error": "In our tests on 61 crystals, our DFT code and VASP agreed within 0.05 eV on a centre and 1 point on a share nine times in ten, but another choice of orbitals often changes a share by 10 to 60% of itself, and typically moves a centre by 0.1 eV, or by 0.3 for an early metal's d and 0.7 for a metal's p."}, "notes": ["Our DFT code projects the states on free atoms' orbitals, made orthogonal by Löwdin's method, and our own script averages over energy, so counts and shares are approximate.", "A shell's centre is the mean energy of the middle 80% of its filled states, over all its element's atoms, and its marks are the means around their 10% and 90% points. Its count includes its share of the bonds, so a formally empty shell has one too.", "What a shell has below the lowest energy that is counted, as in the 2s bands of N, O and F, is left out, so its count can be short.", "Energies are from the Fermi level, and states are counted down to −12 eV. A shell may have gaps between its marks, so its centre is a mean and needn't be a level. Weight in a distant band can pull a mark far out, and the centre too.", "Densities of states are of both spins, and are converged to about 5%, except beside narrow peaks and in dips. Those at the Fermi level are averaged over about 0.1 eV, so beside a steep edge they take in its tail.", "The rest of the states lies in shells that aren't named, such as most elements' outer s, or in no orbital, as between the atoms. Most metals' empty p shells aren't projected on, so their neighbours' counts and shares take in part of that weight.", "These states are calculated without spin–orbit coupling, which would split Ir 5d.", "The remaining notes are on the crystal's structure and ground state.", "A non-collinear magnetic order, of which none was calculated, may be lower.", "r²SCAN can give a metal moments that are too large, or that the real one lacks, and can choose the wrong order."], "values": {"filled_shells": {"Cr 3d": {"electrons_per_atom": 4.8, "centre_eV": -2.21, "lower_mark_eV": -5.5, "upper_mark_eV": -0.4}, "Mn 3d": {"electrons_per_atom": 5.5, "centre_eV": -2.88, "lower_mark_eV": -5.5, "upper_mark_eV": -0.9}, "Ir 5d": {"electrons_per_atom": 8.2, "centre_eV": -2.48, "lower_mark_eV": -4.2, "upper_mark_eV": -0.7}, "N 2p": {"electrons_per_atom": 4.3, "centre_eV": -5.9, "lower_mark_eV": -7.4, "upper_mark_eV": -2.4}}, "states_at_the_fermi_level_per_eV_per_atom": 0.77, "mean_states_per_eV_per_atom_in_ranges_from_the_fermi_level": {"−1.5 to 0 eV": 1.08, "−0.3 to 0 eV": 0.87, "0 to 0.3 eV": 0.58, "0 to 1.5 eV": 0.45}, "shares_at_the_fermi_level_percent": {"Cr 3d": 50, "Ir 5d": 22, "Mn 3d": 12, "N 2p": 4, "the rest": 13}, "states_at_the_fermi_level_per_eV_per_atom_of_its_element": {"Cr 3d": 0.95, "Mn 3d": 0.45, "Ir 5d": 0.83, "N 2p": 0.16}}, "structure": {"cell": {"a": 3.879, "b": 3.914, "c": 3.956}, "sites": [["Cr", "1a", 0, 0, 0], ["Cr", "1c", 0.5, 0, 0.4691], ["Mn", "1b", 0, 0.5, 0.5285], ["Ir", "1d", 0.5, 0.5, 0.9943], ["N", "1a", 0, 0, 0.5025]], "relaxed_in": "r²SCAN", "starting_structure": "a calculated one from the Alexandria database"}, "ground_state": {"method": "r²SCAN", "program": "our DFT code", "energy_above_hull_meV_per_atom": 132, "magnetic_order": "antiferromagnetic"}, "notes_on_the_results": {"notes": ["Within 1.5 eV of the Fermi level the density of states, per eV and atom and averaged over about 0.1 eV, is highest (1.42) at −1.00 eV. Within 1.5 eV of the Fermi level it is lowest (0.29) at +0.70 eV.", "The remaining notes are on the crystal's structure and ground state.", "The crystal's relaxation began in space group P4/mmm with 5 atoms in the primitive cell, and didn't keep that symmetry."]}, "run_times": {"this_property": ["Our DFT code, r²SCAN single point with density of states (10 atoms, 405 k-points, 2,601-point k-mesh for the density of states, spin-polarised): 2.0 min on 16 vCPUs (AMD EPYC)."]}}